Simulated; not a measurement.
{"formula": "CaBiUO2", "space_group": "I4mm", "property": "a calculation that gave no result", "of": {"calculation": "the analysis of the Fermi level", "settings": {"has_empty_d": true}}, "method": {"name": "the analysis of the Fermi level, for the crystal as relaxed in r²SCAN", "program": "dft"}, "notes": ["The remaining notes are on the crystal's structure and ground state.", "A partly filled 5f shell has several states in r²SCAN, and a calculation can end in one that is up to 0.1 eV per atom above the lowest, with another gap and another ranking of the magnetic orders. In our tests, r²SCAN's volumes for metals with moments on uranium ran from 4% too small to 7% too large.", "DFT can miss strong correlation in the 5f bands of uranium, so the real states at the Fermi level may be quite different.", "Without a U, r²SCAN can turn an insulating oxide or halide with moments into a metal.", "r²SCAN can give a metal moments that are too large, or that the real one lacks, and can choose the wrong order."], "caution": "The crystal's structure or ground state is in some doubt; see the notes after the results.", "structure": {"cell": {"a": 3.923, "c": 13.442}, "sites": [["Ca", "2a", 0, 0, 0], ["Bi", "2a", 0, 0, 0.3365], ["U", "2a", 0, 0, 0.6697], ["O", "4b", 0, 0.5, 0.0959]], "relaxed_in": "r²SCAN", "starting_structure": "a calculated one from the Alexandria database"}, "ground_state": {"method": "r²SCAN", "program": "dft", "energy_above_hull_meV_per_atom": 4, "magnetic_order": "ferromagnetic", "kind_of_order_is_decided_in_this_method": false}, "notes_on_the_results": {"notes": ["The DFT code has no result, since this run didn't finish.", "The remaining notes are on the crystal's structure and ground state.", "The ground state's moments on uranium are the spins alone, without the orbital moments that spin–orbit coupling brings. The real moments on uranium, and their order, may be quite different, and in many such metals they vanish.", "The magnetic order is undecided, since the lowest states are too close to rank with confidence.", "A distortion to a lower symmetry strains the crystal by up to 0.2% and shifts atoms by up to 0.03 Å, which is averaged out in the structure that is given.", "Spin–orbit coupling takes the ground state's density of states at the Fermi level from 0.22 to 0.32 per eV per atom."]}, "run_times": {"this_calculation": ["r²SCAN single point with density of states, with its SCF unconverged, 2 runs (20 atoms, 10×10×10 k-mesh, 18×18×18 k-mesh for the density of states, spin-polarised): 55 min to 4.0 h each on 16 vCPUs.", "r²SCAN single point with density of states, out of memory (20 atoms, 10×10×10 k-mesh, 18×18×18 k-mesh for the density of states, spin-polarised): 5 s on 32 vCPUs (Intel Xeon).", "Together these used 79 vCPU-hours."]}}